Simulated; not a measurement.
{"material": "TaRu on α-Ga₂O₃(11-20)", "family": "contacts to zinc oxide and gallium oxide", "design": {"semiconductor": "alpha-Ga2O3", "face": "(11-20)", "contact": "TaRu"}, "name": "TaRu on α-Ga₂O₃(11-20)", "semiconductor": "alpha-Ga2O3", "semiconductor_face": "(11-20)", "contact": "TaRu", "contact_structure": "relaxed from COD 1523017", "contact_space_group": "P4/mmm", "spin": "none, so any magnetic order is left out", "terminating_element": null, "segregated_element": null, "method": "Periodic cells of alternating semiconductor and contact, each with two interfaces and its own orientation of the contact, which takes the strain. The learned potential PET-MAD chose each cell's endings and arrangement. Our DFT code then relaxed all but the semiconductor's middle in r²SCAN (PAW, 480 eV). A barrier joins r²SCAN's Fermi level to the bulk's HSE06 band edges through the electrostatic potential in that middle, with spin–orbit coupling in the valence edge. It and the interface energy are means of the cell's two interfaces. The interface energy is against the bulk semiconductor and the strained contact, whose strain energy is the learned potential's, at the chemical potentials given, which are in the middle of any range that is left free, and against the pure element for any added atoms. That with no reservoir has each cell at the potentials that favour it least, of those that the two crystals allow. A relaxation has settled once its forces are under 0.12 eV/Å and the next step promises under 0.03 eV, or once they are under 0.35 eV/Å and two steps have gained under 0.03 eV.", "check_against_measurements": {"summary": "This method failed its comparison with measurements on such contacts. Against published electron barriers of 28 contacts on ZnO and β-Ga₂O₃, it was 0.57 eV off (root mean square), and 0.28 eV too low on average. The difference between two contacts was 0.75 eV off, which is worse than the 0.25 eV of predicting none, as it makes barriers vary with the metal far more than measured ones do. Compounds and interface energies are unchecked. That comparison came before the search was made to favour stoichiometric faces, and a rerun of most of its cases was still worse than predicting none. The calculated gaps of ZnO and β-Ga₂O₃ are only 2.50 and 4.19 eV, against a measured 3.35 (as quoted in Allen's thesis, University of Canterbury, 2008) and 4.88 (as quoted by Mock et al., Physical Review B 96, 245205, 2017), so hole barriers are probably too low. So these values are this method's, and aren't known to be a real contact's.", "properties": {}}, "notes": ["every interface is clean and at 0 K; the search lets the outer 3 to 4 Å of each crystal mix, which for a reactive metal can take up most or all of the contact, as that may be only 11 Å thick", "the search is short and can miss the lowest arrangement, and the barriers have no image lowering or band bending", "the k-mesh is shifted to leave out the zone's centre, so states at a band's very edge aren't sampled; a negative barrier means that the Fermi level lies in the band, and its size is rough", "VASP supplied the band edges' small steps from the k-mesh to the true extrema, and the spin–orbit shift", "in choosing the cells, any more or less O than a stoichiometric face has was priced at whichever end of the semiconductor's range of chemical potentials favours it least"], "caution": "Some of these results are doubtful; see the notes after them.", "electron_barrier_eV": 0.72, "hole_barrier_eV": 3.9, "hse06_band_gap_eV": 4.62, "interface_energy_J_per_m2": -1.84, "interface_energy_with_no_reservoir_J_per_m2": 0.31, "values_are": "means over the cells", "cells_without_a_result": 0, "barrier_standard_error_eV": 0.27, "barrier_standard_error_is": "from the 0.27 eV by which such a contact's cells usually scatter", "chemical_potentials_against_the_elements_eV": {"Ga": -2.59, "O": -1.72, "Ta": -0.35, "Ru": -0.35}, "cells": [{"contact_face": "(101)", "contact_strains_percent": [-1.6, -5.5], "area_angstrom2": 38.7, "formula": "Ga32O54Ru18Ta18", "electron_barrier_eV": 0.72, "hole_barrier_eV": 3.9, "interface_energy_J_per_m2": -1.84, "rough_electron_barriers_at_the_semiconductors_upper_and_lower_faces_from_the_field_in_its_middle_eV": [0.62, 0.83], "k_mesh": [6, 4, 1], "largest_force_eV_per_angstrom": 0.155, "relaxation_settled": true, "thickest_mixed_layer_angstrom": 0.0, "contact_atoms": 36, "contact_atoms_over_3.6_angstrom_from_the_semiconductors": 24, "structure_from_the_learned_potential": {"lattice_angstrom": [[5.325, 0.0, 0.0], [0.659, 7.264, 0.0], [-3.004, -3.636, 35.334]], "species": ["Ta", "Ta", "Ta", "Ru", "Ru", "Ru", "Ru", "Ru", "Ru", "Ta", "Ta", "Ta", "O", "O", "O", "O", "O", "O", "Ga", "Ga", "Ga", "Ga", "O", "O", "O", "O", "O", "O", "Ga", "Ga", "Ga", "Ga", "O", "O", "O", "O", "O", "O", "Ga", "Ga", "Ga", "Ga", "O", "O", "O", "O", "O", "O", "Ga", "Ga", "Ga", "Ga", "O", "O", "O", "O", "O", "O", "Ga", "Ga", "Ga", "Ga", "O", "O", "O", "O", "O", "O", "Ga", "Ga", "Ga", "Ga", "O", "O", "O", "O", "O", "O", "Ga", "Ga", "Ga", "Ga", "O", "O", "O", "O", "O", "O", "Ga", "Ga", "Ga", "Ga", "O", "O", "O", "O", "O", "O", "Ta", "Ta", "Ta", "Ru", "Ru", "Ru", "Ru", "Ru", "Ru", "Ta", "Ta", "Ta", "Ru", "Ru", "Ru", "Ta", "Ta", "Ta", "Ru", "Ru", "Ru", "Ta", "Ta", "Ta"], "cartesian_positions_angstrom": [[3.888, 5.906, -14.204], [5.443, 3.479, -14.202], [1.681, 1.063, -14.192], [4.39, 1.096, -14.034], [2.825, 3.513, -14.024], [1.279, 5.936, -14.02], [4.787, 4.783, -12.141], [3.269, 7.206, -12.121], [1.017, 2.352, -12.12], [5.836, 7.14, -11.547], [2.027, 4.701, -11.534], [3.613, 2.319, -11.519], [2.187, 6.473, -10.476], [3.723, 4.135, -10.444], [5.285, 1.653, -10.415], [2.809, 1.774, -9.687], [1.162, 4.261, -9.587], [5.155, 6.592, -9.543], [4.645, 4.694, -8.842], [1.384, 2.556, -8.74], [4.243, 1.051, -8.685], [1.673, 6.224, -8.649], [4.804, 2.906, -8.027], [0.869, 0.744, -7.981], [3.194, 5.45, -7.824], [0.515, 5.429, -7.253], [2.151, 2.925, -7.016], [3.531, 0.695, -6.981], [4.356, 6.19, -6.239], [4.041, 2.592, -6.246], [1.973, 4.664, -6.219], [1.649, 1.057, -6.214], [3.879, 4.352, -5.508], [2.442, 6.532, -5.512], [5.495, 1.82, -5.278], [2.83, 1.822, -4.738], [1.201, 4.338, -4.513], [5.116, 6.551, -4.52], [1.357, 2.582, -3.738], [4.298, 1.05, -3.738], [4.627, 4.682, -3.738], [1.687, 6.214, -3.738], [0.873, 0.713, -2.982], [4.781, 2.919, -2.982], [3.157, 5.448, -2.76], [5.819, 5.448, -2.225], [3.536, 0.713, -2.003], [2.119, 2.919, -2.003], [4.349, 6.214, -1.246], [1.965, 4.682, -1.246], [1.635, 1.05, -1.246], [4.019, 2.582, -1.246], [3.865, 4.345, -0.489], [2.449, 6.551, -0.489], [5.49, 1.816, -0.267], [2.827, 1.816, 0.267], [1.203, 4.345, 0.489], [5.111, 6.551, 0.489], [1.357, 2.582, 1.246], [4.298, 1.05, 1.246], [4.627, 4.682, 1.246], [1.687, 6.214, 1.246], [0.873, 0.713, 2.003], [4.781, 2.919, 2.003], [3.157, 5.448, 2.225], [0.494, 5.448, 2.76], [3.536, 0.713, 2.982], [2.119, 2.919, 2.982], [4.349, 6.214, 3.738], [1.965, 4.682, 3.738], [1.635, 1.05, 3.738], [4.019, 2.582, 3.738], [3.862, 4.339, 4.514], [2.452, 6.551, 4.519], [5.492, 1.821, 4.739], [2.831, 1.82, 5.277], [1.216, 4.353, 5.508], [5.105, 6.533, 5.511], [4.31, 1.058, 6.215], [4.633, 4.664, 6.22], [1.377, 2.592, 6.245], [1.692, 6.191, 6.238], [0.865, 0.696, 6.981], [4.811, 2.925, 7.015], [3.174, 5.428, 7.253], [0.528, 5.448, 7.822], [3.528, 0.744, 7.981], [2.138, 2.909, 8.025], [4.332, 6.224, 8.647], [1.575, 1.051, 8.685], [4.041, 2.557, 8.738], [1.977, 4.696, 8.844], [2.488, 6.593, 9.542], [3.82, 4.261, 9.586], [5.466, 1.776, 9.684], [2.613, 1.652, 10.414], [1.053, 4.135, 10.444], [4.84, 6.472, 10.475], [0.942, 2.317, 11.518], [4.682, 4.7, 11.533], [3.165, 7.138, 11.546], [3.669, 2.348, 12.127], [5.919, 7.201, 12.13], [2.113, 4.779, 12.149], [5.472, 3.506, 14.033], [3.925, 5.929, 14.03], [1.712, 1.089, 14.042], [4.325, 1.056, 14.2], [2.763, 3.472, 14.209], [1.207, 5.899, 14.212], [5.423, 6.899, 16.641], [1.653, 4.478, 16.64], [3.21, 2.057, 16.64], [2.809, 6.929, 16.4], [4.362, 4.507, 16.4], [0.593, 2.085, 16.399], [3.539, 5.689, 18.695], [5.093, 3.267, 18.694], [1.323, 0.846, 18.696], [0.922, 5.717, 18.941], [2.479, 3.298, 18.94], [4.032, 0.876, 18.941]]}, "structure_relaxed_in_r2scan": {"lattice_angstrom": [[5.325, 0.0, 0.0], [0.659, 7.264, 0.0], [-3.259, -3.831, 35.374]], "species": ["Ta", "Ta", "Ta", "Ru", "Ru", "Ru", "Ru", "Ru", "Ru", "Ta", "Ta", "Ta", "O", "O", "O", "O", "O", "O", "Ga", "Ga", "Ga", "Ga", "O", "O", "O", "O", "O", "O", "Ga", "Ga", "Ga", "Ga", "O", "O", "O", "O", "O", "O", "Ga", "Ga", "Ga", "Ga", "O", "O", "O", "O", "O", "O", "Ga", "Ga", "Ga", "Ga", "O", "O", "O", "O", "O", "O", "Ga", "Ga", "Ga", "Ga", "O", "O", "O", "O", "O", "O", "Ga", "Ga", "Ga", "Ga", "O", "O", "O", "O", "O", "O", "Ga", "Ga", "Ga", "Ga", "O", "O", "O", "O", "O", "O", "Ga", "Ga", "Ga", "Ga", "O", "O", "O", "O", "O", "O", "Ta", "Ta", "Ta", "Ru", "Ru", "Ru", "Ru", "Ru", "Ru", "Ta", "Ta", "Ta", "Ru", "Ru", "Ru", "Ta", "Ta", "Ta", "Ru", "Ru", "Ru", "Ta", "Ta", "Ta"], "cartesian_positions_angstrom": [[3.905, 5.929, -14.212], [5.458, 3.507, -14.209], [1.702, 1.085, -14.198], [4.361, 1.089, -14.043], [2.789, 3.504, -14.02], [1.243, 5.928, -14.028], [4.796, 4.801, -12.133], [3.279, 7.222, -12.113], [1.018, 2.364, -12.114], [5.829, 7.145, -11.561], [2.015, 4.705, -11.542], [3.593, 2.315, -11.513], [2.17, 6.478, -10.486], [3.724, 4.148, -10.447], [5.256, 1.647, -10.412], [2.797, 1.784, -9.642], [1.154, 4.275, -9.535], [5.143, 6.582, -9.502], [4.633, 4.701, -8.836], [1.377, 2.561, -8.716], [4.233, 1.047, -8.68], [1.651, 6.212, -8.656], [4.795, 2.912, -8.009], [0.863, 0.735, -7.96], [3.178, 5.453, -7.788], [0.512, 5.438, -7.209], [2.146, 2.916, -6.979], [3.529, 0.702, -6.952], [4.356, 6.19, -6.237], [4.041, 2.594, -6.25], [1.971, 4.668, -6.222], [1.643, 1.053, -6.217], [3.871, 4.348, -5.481], [2.446, 6.537, -5.487], [5.492, 1.82, -5.253], [2.829, 1.821, -4.712], [1.206, 4.343, -4.491], [5.114, 6.548, -4.497], [1.357, 2.582, -3.738], [4.298, 1.05, -3.738], [4.627, 4.682, -3.738], [1.687, 6.214, -3.738], [0.873, 0.713, -2.982], [4.781, 2.919, -2.982], [3.157, 5.448, -2.76], [5.819, 5.448, -2.225], [3.536, 0.713, -2.003], [2.119, 2.919, -2.003], [4.349, 6.214, -1.246], [1.965, 4.682, -1.246], [1.635, 1.05, -1.246], [4.019, 2.582, -1.246], [3.865, 4.345, -0.489], [2.449, 6.551, -0.489], [5.49, 1.816, -0.267], [2.827, 1.816, 0.267], [1.203, 4.345, 0.489], [5.111, 6.551, 0.489], [1.357, 2.582, 1.246], [4.298, 1.05, 1.246], [4.627, 4.682, 1.246], [1.687, 6.214, 1.246], [0.873, 0.713, 2.003], [4.781, 2.919, 2.003], [3.157, 5.448, 2.225], [0.494, 5.448, 2.76], [3.536, 0.713, 2.982], [2.119, 2.919, 2.982], [4.349, 6.214, 3.738], [1.965, 4.682, 3.738], [1.635, 1.05, 3.738], [4.019, 2.582, 3.738], [3.867, 4.343, 4.492], [2.449, 6.548, 4.5], [5.49, 1.817, 4.714], [2.828, 1.82, 5.257], [1.209, 4.351, 5.484], [5.114, 6.54, 5.484], [4.305, 1.053, 6.219], [4.632, 4.672, 6.22], [1.376, 2.595, 6.247], [1.695, 6.189, 6.24], [0.867, 0.703, 6.951], [4.804, 2.922, 6.98], [3.173, 5.431, 7.215], [0.512, 5.447, 7.793], [3.521, 0.736, 7.963], [2.134, 2.912, 8.007], [4.312, 6.212, 8.656], [1.569, 1.046, 8.678], [4.036, 2.562, 8.714], [1.967, 4.699, 8.84], [2.477, 6.582, 9.505], [3.815, 4.273, 9.538], [5.456, 1.782, 9.64], [2.587, 1.64, 10.416], [1.055, 4.144, 10.448], [4.824, 6.474, 10.489], [0.916, 2.308, 11.508], [4.666, 4.698, 11.541], [3.153, 7.138, 11.562], [3.673, 2.356, 12.114], [5.933, 7.214, 12.115], [2.124, 4.79, 12.137], [5.417, 3.479, 14.062], [3.867, 5.902, 14.075], [1.662, 1.063, 14.083], [4.312, 1.054, 14.178], [2.746, 3.472, 14.19], [1.191, 5.9, 14.191], [5.705, 7.072, 16.577], [1.938, 4.652, 16.584], [3.495, 2.231, 16.572], [3.052, 7.081, 16.433], [4.608, 4.66, 16.43], [0.836, 2.241, 16.43], [3.803, 5.855, 18.693], [5.36, 3.435, 18.688], [1.596, 1.017, 18.678], [1.129, 5.848, 18.952], [2.689, 3.421, 18.951], [4.246, 1.001, 18.952]]}}], "notes_on_the_results": {"notes": ["in cell 1 the two interfaces together hold much more O than the semiconductor's formula gives, as the search could add and remove atoms; a real contact with less O to draw on could have another barrier", "a negative interface energy may mean that the two crystals gain by reacting, or may come from where a free chemical potential was put in its range. The barrier is that of the arrangements found, and another search could give a different one", "the search could add or remove atoms at the chemical potentials given, as if from a reservoir, and the interface energy includes what that gained; had the two crystals been their only source, with pure elements left over, the same cells would give 0.31 J/m², or less if those elements reacted in turn", "the learned potential has this contact's own cell up to 4% from r²SCAN's, so its choice of cells, and the strain energy that the interface energy rests on, are less sure"]}, "run_times": ["structure search with the learned potential PET-MAD (122 atoms): 672 s on 16 vCPUs (AMD EPYC).", "r²SCAN relaxation in our DFT code (122 atoms): 533 s on 16 vCPUs (Intel Xeon).", "r²SCAN single point in our DFT code (122 atoms): 681 s on 16 vCPUs (Intel Xeon)."]}